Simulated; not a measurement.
{"formula": "MnIn(BO3)2", "space_group": "P-1", "property": "phonon spectrum", "method": {"name": "harmonic phonons by finite displacements in r²SCAN+U", "program": "The DFT code for the forces and phonopy 4.13 for the interpolation, with our own scripts for the force constants and sums", "known_error": "In our tests of r²SCAN on magnetic insulators, mostly with a U, the highest optical frequency at Γ, without any longitudinal shift, was typically 1% from the measured one and at worst 35% (17 crystals), and the entropy, which lacks the spins' part, up to 22% too low (4)."}, "notes": ["The force constants are from frozen waves at 8 distinct wavevectors, on a superlattice that is at least 9 Å across.", "The LO–TO splitting is from Born charges and ε∞ found by perturbation theory with PBEsol+U, on the crystal as relaxed in PBEsol+U, with a U of 3.9 eV on Mn, so the longitudinal modes and the highest frequency are less sure than the rest.", "The optical frequencies at Γ are without the shift of the longitudinal modes.", "On a superlattice under 10 Å across the displacements may be off by 5% or more, since it has few of the long waves on which they rest.", "The sums over the modes are given whether or not the crystal survives to each temperature, and leave out anharmonicity, thermal expansion and the spins' part.", "An instability between the calculated wavevectors could be missed, as could a weak one to a uniform strain.", "The Debye temperature is that of a Debye spectrum with the same mean frequency, and can lie far from the usual one, which rests on the sound waves.", "The dispersion's lines are in the reciprocal axes of the conventional cell, and run from Γ up to the wave that doubles the primitive cell. A point with * is interpolated, which is least sure for the lowest branches, and can make a real mode imaginary. At ζ = 0 the longitudinal modes have their shift for that direction. On a superlattice under 10 Å across, a low mode with * can be off by half or more, as one was in our test of HfVGe.", "Wavevectors q are in the reciprocal axes of the conventional cell.", "The remaining notes are on the crystal's structure and ground state.", "In our tests on oxides, the gap in r²SCAN with a U missed measured ones by 0.5 eV on average, and was about as often too wide as too narrow.", "r²SCAN+U can choose the wrong magnetic order, or give one to a crystal that really has none."], "structure": {"cell": {"a": 4.661, "b": 4.73, "c": 5.626, "alpha": 89.87, "beta": 66.55, "gamma": 62.04}, "sites": [["Mn", "1a", 0, 0, 0], ["In", "1g", 0, 0.5, 0.5], ["B", "2i", 0.4956, 0.7575, 0.2366], ["O", "2i", 0.2042, 0.0363, 0.2335], ["O", "2i", 0.2166, 0.2231, 0.7641], ["O", "2i", 0.4985, 0.4699, 0.2517]], "relaxed_in": "r²SCAN+U (U = 1.7 eV on Mn)", "starting_structure": "a calculated one from the Alexandria database"}, "values": {"has_imaginary_modes": false, "highest_frequency_cm-1": 1390, "optical_frequencies_at_gamma_cm-1": [157, 181, 206, 220, 245, 250, 260, 300, 323, 333, 353, 375, 434, 454, 483, 629, 641, 649, 673, 713, 737, 931, 942, 1182, 1186, 1274, 1289], "highest_longitudinal_frequency_at_gamma_cm-1": 1390, "frequencies_at_zone_boundary_cm-1": {"q = (0, 0, 1/2)": [105, 109, 130, 142, 170, 204, 224, 234, 261, 291, 300, 318, 328, 355, 385, 429, 470, 495, 638, 639, 653, 662, 755, 769, 936, 939, 1179, 1189, 1277, 1290], "q = (1/2, 0, 0)": [109, 125, 137, 173, 180, 214, 227, 266, 267, 286, 297, 323, 346, 380, 383, 418, 435, 451, 614, 630, 665, 668, 717, 731, 935, 946, 1207, 1281, 1305, 1318], "q = (1/2, 1/2, 1/2)": [110, 124, 140, 196, 199, 201, 253, 255, 270, 287, 323, 327, 328, 368, 375, 422, 427, 458, 605, 626, 668, 677, 721, 725, 935, 939, 1217, 1238, 1309, 1345], "q = (0, 1/2, 1/2)": [112, 119, 129, 171, 203, 221, 235, 248, 260, 284, 304, 315, 341, 375, 408, 432, 445, 475, 618, 630, 651, 653, 717, 735, 936, 944, 1188, 1216, 1302, 1364], "q = (0, 1/2, 0)": [121, 131, 150, 166, 179, 187, 222, 260, 281, 293, 295, 318, 344, 345, 392, 448, 448, 459, 615, 641, 651, 656, 723, 725, 936, 943, 1190, 1216, 1329, 1363], "q = (1/2, 0, 1/2)": [123, 146, 154, 157, 209, 216, 233, 266, 269, 283, 297, 302, 352, 361, 396, 408, 418, 451, 622, 626, 650, 688, 722, 727, 936, 943, 1230, 1267, 1308, 1317], "q = (1/2, 1/2, 0)": [126, 135, 152, 157, 184, 193, 229, 260, 284, 290, 311, 311, 349, 350, 390, 420, 429, 444, 602, 632, 667, 679, 721, 724, 935, 939, 1202, 1261, 1330, 1342]}, "dispersion_cm-1": {"(ζ, 0, 0)": {"ζ = 0": [0, 0, 0, 159, 181, 210, 220, 250, 255, 260, 321, 323, 333, 355, 375, 453, 483, 486, 629, 641, 655, 674, 718, 737, 931, 942, 1182, 1274, 1289, 1306], "ζ = 1/4*": [79, 99, 137, 168, 175, 189, 223, 250, 263, 285, 306, 313, 346, 366, 384, 427, 458, 466, 629, 642, 654, 667, 718, 736, 938, 940, 1194, 1278, 1294, 1315], "ζ = 1/2": [109, 125, 137, 173, 180, 214, 227, 266, 267, 286, 297, 323, 346, 380, 383, 418, 435, 451, 614, 630, 665, 668, 717, 731, 935, 946, 1207, 1281, 1305, 1318]}, "(0, ζ, 0)": {"ζ = 0": [0, 0, 0, 157, 188, 206, 220, 250, 260, 269, 322, 323, 333, 375, 385, 440, 463, 483, 629, 641, 649, 683, 717, 737, 931, 944, 1182, 1194, 1289, 1379], "ζ = 1/4*": [68, 82, 134, 160, 179, 199, 223, 256, 268, 287, 302, 330, 339, 351, 386, 441, 459, 471, 624, 642, 646, 671, 719, 733, 935, 943, 1185, 1207, 1307, 1373], "ζ = 1/2": [121, 131, 150, 166, 179, 187, 222, 260, 281, 293, 295, 318, 344, 345, 392, 448, 448, 459, 615, 641, 651, 656, 723, 725, 936, 943, 1190, 1216, 1329, 1363]}, "(0, 0, ζ)": {"ζ = 0": [0, 0, 0, 167, 182, 220, 239, 247, 258, 260, 313, 323, 333, 353, 375, 437, 483, 486, 629, 641, 649, 673, 737, 771, 931, 942, 1182, 1187, 1277, 1289], "ζ = 1/4*": [61, 62, 104, 164, 169, 217, 228, 234, 260, 280, 311, 318, 330, 355, 378, 434, 474, 493, 631, 644, 647, 669, 745, 771, 933, 941, 1180, 1188, 1277, 1290], "ζ = 1/2": [105, 109, 130, 142, 170, 204, 224, 234, 261, 291, 300, 318, 328, 355, 385, 429, 470, 495, 638, 639, 653, 662, 755, 769, 936, 939, 1179, 1189, 1277, 1290]}}, "density_of_states": {"bin_width_cm-1": 100, "percent_of_modes": [2, 15, 18, 15, 10, 0, 13, 7, 0, 7, 0, 2, 6, 5]}, "mean_frequency_cm-1": 533, "mean_frequency_by_element_cm-1": {"Mn": 279, "In": 167, "B": 892, "O": 517}, "debye_temperature_of_the_mean_frequency_K": 1023, "widest_gap_cm-1": 233, "branch_groups": [{"branches": 18, "range_cm-1": [0, 498], "kinetic_energy_percent": {"O": 59, "In": 17, "Mn": 16}}, {"branches": 4, "range_cm-1": [602, 688], "kinetic_energy_percent": {"O": 90}}, {"branches": 2, "range_cm-1": [713, 773], "kinetic_energy_percent": {"B": 65, "O": 34}}, {"branches": 2, "range_cm-1": [931, 946], "kinetic_energy_percent": {"O": 99}}, {"branches": 4, "range_cm-1": [1179, 1390], "kinetic_energy_percent": {"B": 73, "O": 26}}], "zero_point_energy_meV_per_atom": 99.2, "vibrational_free_energy_meV_per_atom": {"50 K": 99, "100 K": 98, "200 K": 92, "298 K": 81, "600 K": 15, "1000 K": -123}, "vibrational_entropy_J_per_K_mol_atoms": {"50 K": 0.6, "100 K": 2.8, "200 K": 8.7, "298 K": 14.2, "600 K": 27.2, "1000 K": 38.6}, "isochoric_heat_capacity_J_per_K_mol_atoms": {"50 K": 1.5, "100 K": 5.5, "200 K": 11.8, "298 K": 15.6, "600 K": 21.1, "1000 K": 23.3}, "isochoric_specific_heat_at_298_K_J_per_g_K": 0.543, "mean_on_site_force_constant_N_per_m": {"Mn": 311, "In": 251, "B": 609, "O": 337}, "rms_displacement_along_one_axis_at_298_K_Å": {"Mn": 0.062, "In": 0.064, "B": 0.068, "O": 0.076}, "rms_displacement_along_one_axis_at_0_K_Å": {"Mn": 0.037, "In": 0.033, "B": 0.051, "O": 0.054}, "rms_displacement_by_axis_at_298_K_Å": {"Mn": {"a": 0.056, "b": 0.06, "c": 0.061}, "In": {"a": 0.063, "b": 0.063, "c": 0.066}, "B": {"a": 0.063, "b": 0.065, "c": 0.073}, "O": {"a": 0.068, "b": 0.07, "c": 0.084}}}, "ground_state": {"method": "r²SCAN+U", "program": "dft", "energy_above_hull_meV_per_atom": 10, "magnetic_order": "antiferromagnetic"}, "notes_on_the_results": {"notes": ["The zone's boundary is listed only where a wave doubles the cell. The softest mode there has 72% of its kinetic energy on In and 23% on O. In moves furthest.", "The forces are those of its calculated antiferromagnetic order at 0 K."]}, "run_times": {"this_property": ["r²SCAN+U single point, 153 runs (spin-polarised): from 12 s (20 atoms, 192 k-points) to 64 s (40 atoms, 96 k-points) on 16 vCPUs (AMD EPYC), summing to 94 min.", "PBEsol+U single point, 4 runs (20 atoms, spin-polarised): from 10 s (30 k-points, light settings) to 16 s (60 k-points) on 4 vCPUs (AMD EPYC), summing to 51 s.", "PBEsol+U single point (20 atoms, 216 k-points, spin-polarised): 19 s on 16 vCPUs (AMD EPYC).", "PBEsol+U search for the lowest filling of the orbitals, 2 runs (20 atoms, 18 k-points, spin-polarised, light settings): 6 to 7 s each on 4 vCPUs (AMD EPYC).", "PBEsol+U relaxation (20 atoms, 60 k-points, spin-polarised, 6 steps): 17 s on 16 vCPUs (AMD EPYC).", "PBEsol+U single point with band energies, 3 runs (20 atoms, 216 k-points, spin-polarised): from 14 s (bands at 45 k-points) to 31 s (bands at 194 k-points) on 16 vCPUs (AMD EPYC), summing to 64 s.", "PBEsol+U DFPT permittivity and Born charges with their ground state (20 atoms, 90 k-points, further k-points of its own for the field's response, spin-polarised): 43 s on 16 vCPUs (AMD EPYC).", "phonopy, phonon spectrum and thermal properties from given force constants (10 atoms): 6 s on 4 vCPUs (AMD EPYC).", "phonopy, phonon density of states from given force constants (10 atoms): 4 s on 4 vCPUs (AMD EPYC).", "phonopy, phonon dispersion from given force constants (10 atoms): 2 s on 4 vCPUs (AMD EPYC).", "Together these used 26 vCPU-hours."]}}